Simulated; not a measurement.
{"formula": "Y5Ag", "space_group": "P4/mmm", "property": "magnetic ground state among collinear orders", "method": {"name": "r²SCAN", "program": "dft", "known_error": "On metals with no moment on V to Ni or in an f shell in our tests, it told rightly whether a magnet has a net moment or is an antiferromagnet in 4 of 7, gave moments to 7 of 18 that have no magnetic order, and made weak magnets' moments several times too large. Its competing phases and elements may have used any of our builds. Put on one zero, their energies agreed within 0.13 meV per atom in nine of ten, but about one magnetic run in fifty ended in another state."}, "notes": ["The moments are spins alone, and a site's is that within a sphere whose radius is about 0.4 of its atom's shortest bond.", "A label such as Y1 counts that element's sites, in the structure's order.", "r²SCAN can give a metal moments that are too large, or that the real one lacks, and can choose the wrong order."], "caution": "Some of these results are doubtful; see the notes after them.", "values": {"magnetic_order": "ferrimagnetic", "kind_of_order_is_decided_in_this_method": true, "net_moment_μB_per_formula_unit": 0.68, "magnetisation_T": 0.044, "site_moments_μB": {"Y1": -0.6, "Y2": 0.3, "Y3": 0.12}, "spin_polarisation_at_fermi_level_percent": -5, "list_of_orders": [{"order": "the ground state's order (spins opposed in none of the Y2–Y2 pairs at 3.59 Å, none of the Y1–Y1 pairs at 3.67 Å and all of the Y1–Y2 pairs at 4.95 Å)", "energy_meV_per_magnetic_atom": 0}, {"order": "spins opposed in all of the Y2–Y2 pairs at 3.59 Å, none of the Y1–Y1 pairs at 3.67 Å and all of the Y1–Y2 pairs at 4.95 Å", "energy_meV_per_magnetic_atom": 15.7}, {"order": "spins opposed in all of the Y2–Y2 pairs at 3.59 Å (0.3 μB on only 2/3 of the Y)", "energy_meV_per_magnetic_atom": 22}]}, "structure": {"cell": {"a": 3.674, "c": 13.487}, "sites": [["Y", "1a", 0, 0, 0], ["Y", "2g", 0, 0, 0.3668], ["Y", "2h", 0.5, 0.5, 0.1861], ["Ag", "1d", 0.5, 0.5, 0.5]], "relaxed_in": "r²SCAN", "starting_structure": "a calculated one from the Alexandria database"}, "ground_state": {"method": "r²SCAN", "program": "dft", "energy_above_hull_meV_per_atom": 49}, "notes_on_the_results": {"notes": ["By their coarse meshes of k-points, the list's energies can be several meV off.", "The polarisation is averaged over about 0.1 eV, and is negative since it favours the minority spin.", "Spins are parallel out to 3.67 Å, and opposed in all of the Y1–Y2 pairs at 4.95 Å and in none of the Y2–Y2 pairs at 5.14 Å.", "This is the lowest state found from 12 collinear starts. The list's distances and energies, per magnetic atom, are from rougher runs with fewer k-points, on the structure relaxed from parallel spins. Some spins of a parallel start turned over by themselves, so there is no relaxed parallel state to compare with. The list leaves out further states, from +38 up. The atoms that count as magnetic here are 3/5 of the Y."]}}